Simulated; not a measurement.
{"formula": "Ca2Ru3RhSi4", "space_group": "P-4m2", "property": "electric field gradients and quadrupole couplings", "method": {"name": "r²SCAN", "program": "dft", "known_error": "In our tests on 74 crystals, 83 quadrupole couplings of various elements lay typically 10% from the measured ones, and within 25% four times in five, though small ones can be far off."}, "notes": ["The gradients are for atoms at rest. Vzz is the tensor's principal value of largest size. A coupling is the size of eQVzz/h, for the isotope's tabulated quadrupole moment Q (Stone, IAEA, INDC(NDS)-0833, 2021). A site's number counts its element's sites in the structure's order."], "caution": "Some of these results are doubtful; see the notes after them.", "values": {"sites": {"Ca": {"Vzz_1e21_V_per_m2": -3.24, "asymmetry": 0.07, "Vzz_axis": "along c (towards a neighbouring Si)", "isotope": "43Ca", "quadrupole_coupling_size_MHz": 3.19, "highest_NQR_line_MHz": 0.684}, "Ru1": {"Vzz_1e21_V_per_m2": 9.66, "asymmetry": 0.0, "isotope": "101Ru", "quadrupole_coupling_size_MHz": 107, "highest_NQR_line_MHz": 32.2}, "Ru2": {"Vzz_1e21_V_per_m2": 9.38, "asymmetry": 0.0, "isotope": "101Ru", "quadrupole_coupling_size_MHz": 104, "highest_NQR_line_MHz": 31.3}, "Ru3": {"Vzz_1e21_V_per_m2": 3.8, "asymmetry": 0.0, "isotope": "101Ru", "quadrupole_coupling_size_MHz": 42.3, "highest_NQR_line_MHz": 12.7}, "Rh": {"Vzz_1e21_V_per_m2": 5.31, "asymmetry": 0.0}, "Si1": {"Vzz_1e21_V_per_m2": 1.7, "asymmetry": 0.94}, "Si2": {"Vzz_1e21_V_per_m2": 2.98, "asymmetry": 0.02}}}, "structure": {"cell": {"a": 4.165, "c": 9.682}, "sites": [["Ca", "2g", 0, 0.5, 0.2481], ["Ru", "1a", 0, 0, 0], ["Ru", "1b", 0.5, 0.5, 0], ["Ru", "1c", 0.5, 0.5, 0.5], ["Rh", "1d", 0, 0, 0.5], ["Si", "2g", 0, 0.5, 0.6176], ["Si", "2g", 0, 0.5, 0.8858]], "relaxed_in": "r²SCAN", "starting_structure": "a guess, made by putting other elements into another crystal's structure, and relaxing or resizing it with learned potentials"}, "ground_state": {"method": "r²SCAN", "program": "dft", "energy_above_hull_meV_per_atom": 3, "magnetic_order": "none"}, "notes_on_the_results": {"notes": ["At Ru1, Ru2, Ru3, Rh, Si1 and Si2, a coarser mesh of k-points may change the gradient by up to a quarter, or by 0.04 × 10²¹ V/m² where it is small.", "Where the asymmetry is near 1, Vzz's sign and axis say little."]}, "run_times": {"this_property": ["r²SCAN single point with electric field gradients (10 atoms, 2,352 k-points): 20 s on 16 vCPUs (AMD EPYC).", "r²SCAN single point with electric field gradients (10 atoms, 1,152 k-points): 37 s on 4 vCPUs (AMD EPYC).", "Together these used 7.8 vCPU-minutes."]}}